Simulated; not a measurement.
{"formula": "K2Zn2MnTe4", "space_group": "C2/m", "property": "effective masses", "method": {"name": "r²SCAN+rVV10 without spin–orbit coupling or phonons, as the bare bands' conductivity masses, averaged over each edge's carriers at 300 K", "program": "The DFT code and BoltzTraP2 26.3.1", "known_error": "We have no test on magnets, whose masses depend strongly on the functional."}, "notes": ["A carrier's mass is the harmonic mean over directions.", "The distance to the next band is the least at one k-point, among the states within 0.1 eV of the edge.", "The moments are held in their order, which a real crystal may have lost at 300 K. Another order, even of nearly the same energy, can halve or double a heavy mass.", "Values are capped at 50 mₑ. A heavier mass is only rough, and the interpolation's noise can make it far too light.", "The remaining notes are on the crystal's structure and ground state.", "Without a U, the gap in r²SCAN+rVV10 of a compound with moments on an open d shell can be several times too narrow.", "r²SCAN+rVV10 can choose the wrong magnetic order, or give one to a crystal that really has none."], "values": {"electron_mass_mₑ": 0.41, "electron_masses_by_direction_mₑ": {"along b": 0.18, "at 30° from [101]": 0.9, "at 8° from [10−1]": 2.4}, "electron_density_of_states_mass_mₑ": 0.94, "effective_density_of_conduction_states_at_300_K_per_cm3": 2.3e+19, "distance_to_the_next_conduction_band_of_its_spin_eV": 0.01, "hole_mass_mₑ": 0.61, "hole_masses_by_direction_mₑ": {"along b": 0.2, "at 25° from [101]": 41, "at 13° from [10−1]": "over 50"}, "hole_density_of_states_mass_mₑ": 2.5, "effective_density_of_valence_states_at_300_K_per_cm3": 9.9e+19, "distance_to_the_next_valence_band_of_its_spin_eV": 0.65}, "structure": {"cell": {"a": 16.389, "b": 4.236, "c": 8.183, "beta": 108.98}, "sites": [["K", "4i", 0.1242, 0, 0.5513], ["Zn", "4i", 0.3276, 0, 0.0214], ["Mn", "2a", 0, 0, 0], ["Te", "4i", 0.2066, 0, 0.1898], ["Te", "4i", 0.4851, 0, 0.2292]], "relaxed_in": "r²SCAN+rVV10", "starting_structure": "a calculated one from the Alexandria database"}, "ground_state": {"method": "r²SCAN+rVV10", "program": "dft", "energy_above_hull_meV_per_atom": 41, "magnetic_order": "antiferromagnetic"}, "notes_on_the_results": {"notes": ["Holes: 0.20 mₑ along b, 41.0 at 25° from [101] and 320 at 13° from [10−1], with a harmonic mean of 0.61. Their density-of-states mass, with all bands and valleys, is 2.49 mₑ. At the edge's own wavevector, the next band of its spin lies 0.81 eV lower. Among the states within 0.1 eV of the edge, that vertical distance falls to about 0.65 eV.", "The magnetic cell is twice as large as the crystal's primitive cell. That folds the bands, so the next band can be the same one, brought from another wavevector."]}, "run_times": {"this_property": ["r²SCAN+rVV10 single point with band energies, 7 runs (18 atoms, 80 k-points, spin-polarised): from 21 s (bands at 1 k-point) to 3.4 min (bands at 320 k-points) on 16 vCPUs (Intel Xeon), summing to 14 min.", "BoltzTraP2, band interpolation and Boltzmann transport (18 atoms, 8 bands, 614 irreducible k-points): 25 s on 4 vCPUs (AMD EPYC).", "Together these used 3.9 vCPU-hours."]}}